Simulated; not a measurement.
{"formula": "Ti3Co4Ga", "space_group": "R-3m", "property": "plasma frequency and Fermi velocity", "method": {"name": "r²SCAN", "program": "The DFT code and BoltzTraP2 26.3.1", "known_error": "In our tests on 28 metals, its plasma frequencies missed the measured ones by 13% in the median and were mostly too high, most of all in the magnets Fe and FeSn, at 1.7 and 2.6 times the measured."}, "notes": ["BoltzTraP2 interpolated the bands from 4336 irreducible k-points. The sums over the Fermi surface are at 300 K, without spin–orbit coupling. The plasma frequency is Drude's, unscreened. All electrons are taken to have one mean free path λ, which isn't calculated. Correlations that make electrons heavier are left out.", "These are the figures of the magnetic order that is given, and can change much with that order.", "The remaining notes are on the crystal's structure and ground state.", "r²SCAN can give a metal moments that are too large, or that the real one lacks, and can choose the wrong order."], "values": {"plasma_frequency_eV": 2.38, "rms_fermi_velocity_1e5_m_per_s": 3.16, "resistivity_times_mean_free_path_1e-16_ohm_m2": 29.0, "lowest_plasma_frequency_eV": 2.29, "highest_plasma_frequency_eV": 2.57, "resistivity_times_mean_free_path_along_best_axis_1e-16_ohm_m2": 25.2, "resistivity_times_mean_free_path_along_worst_axis_1e-16_ohm_m2": 31.4, "spin_polarisation_of_current_percent": 100}, "structure": {"cell": {"a": 4.156, "c": 20.525}, "sites": [["Ti", "3a", 0, 0, 0], ["Ti", "6c", 0, 0, 0.2458], ["Co", "6c", 0, 0, 0.1225], ["Co", "6c", 0, 0, 0.3733], ["Ga", "3b", 0, 0, 0.5]], "relaxed_in": "r²SCAN", "starting_structure": "a calculated one from the Alexandria database"}, "ground_state": {"method": "r²SCAN", "program": "dft", "energy_above_hull_meV_per_atom": 0, "magnetic_order": "ferromagnetic"}, "notes_on_the_results": {"notes": ["The plasma frequency is 2.29 eV in the ab plane and 2.57 along c, with a root mean square of 2.38.", "The resistivity times λ is 31.4 × 10⁻¹⁶ Ω m² in the ab plane and 25.2 along c, with a harmonic mean of 29.0.", "The mean plasma frequency is 2.38 eV for the majority spin and 0.00 eV for the minority spin, which add in squares. In these sums the two spins have 0.28 and 0.00 states per eV and atom. With one relaxation time, the current's spin polarisation is 100%, in favour of the majority spin."]}, "run_times": {"this_property": ["r²SCAN single point with band energies, 17 runs (8 atoms, 864 k-points, spin-polarised): from 9 s (bands at 213 k-points) to 27 s (bands at 619 k-points) on 16 vCPUs (AMD EPYC), summing to 6.0 min.", "BoltzTraP2, band interpolation and Boltzmann transport, 4 runs (8 atoms): from 5 s (8 bands, 98 irreducible k-points) to 21 s (9 bands, 1,513 irreducible k-points) on 4 vCPUs (AMD EPYC), summing to 37 s.", "BoltzTraP2, band interpolation and Boltzmann transport (8 atoms, 9 bands, 4,336 irreducible k-points): 75 s on 32 vCPUs (Intel Xeon).", "Together these used 2.3 vCPU-hours."]}}